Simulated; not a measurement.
{"formula": "NdTiO3", "space_group": "Pnma", "property": "orbital make-up of the electronic states", "method": {"name": "r²SCAN+U (U = 1.4 eV on Ti), with Löwdin's projections of the states", "program": "our DFT code", "known_error": "In our tests on eleven compounds of Cr to Ni, VASP's U, which acts on other orbitals than our DFT code's, gave the d states 1 to 9 points more of the valence edge, in one made the lowest empty state another band's, and moved the d states' centre up by up to 0.4 eV and the anion's p down by up to 0.6 in the five where those were compared, while another choice of orbitals often changes a share by 10 to 60% of itself."}, "notes": ["Our DFT code projects the states on free atoms' orbitals, made orthogonal by Löwdin's method, and our own script averages over energy, so counts and shares are approximate.", "A shell's centre is the mean energy of the middle 80% of its filled states, over all its element's atoms, and its marks are the means around their 10% and 90% points. Its count includes its share of the bonds, so a formally empty shell has one too.", "What a shell has below the lowest energy that is counted, as in the 2s bands of N, O and F, is left out, so its count can be short.", "Energies are from the valence-band top, and states are counted down to −12 eV. A shell may have gaps between its marks, so its centre is a mean and needn't be a level. Weight in a distant band can pull a mark far out, and the centre too.", "The U lowers the filled states of the shell that it acts on and raises the empty ones, so these figures depend on its size.", "The shares of the highest filled and the lowest empty state are means over any states that are degenerate with them. Those within 0.3 eV can differ, since a flatter band nearby can outweigh that state.", "The rest of the states lies in shells that aren't named, such as most elements' outer s, or in no orbital, as between the atoms. Most metals' empty p shells aren't projected on, so their neighbours' counts and shares take in part of that weight.", "The d shell of Nd is wide enough to take in part of the neighbours' states, so its weight in the filled states can be too high.", "The remaining notes are on the crystal's structure and ground state.", "Nd is calculated as trivalent, with its 4f electrons held in the core, so their moment and levels are left out. Its PAW file is pslibrary's, regenerated with an added f projector that was set by agreement with VASP.", "r²SCAN+U can choose the wrong magnetic order, or give one to a crystal that really has none.", "A U can give moments to a compound with one d electron that really has none, as it does the metal SrVO₃, and VO₂, whose ions really pair."], "caution": "The crystal's structure or ground state is in some doubt; see the notes after the results.", "values": {"filled_shells": {"Nd 5d": {"electrons_per_atom": 1.2, "centre_eV": -5.48, "lower_mark_eV": -6.7, "upper_mark_eV": -3.8}, "Ti 3d": {"electrons_per_atom": 2.1, "centre_eV": -3.67, "lower_mark_eV": -6.4, "upper_mark_eV": -0.2}, "O 2p": {"electrons_per_atom": 5.0, "centre_eV": -4.95, "lower_mark_eV": -6.4, "upper_mark_eV": -3.6}}, "shares_within_0.3_eV_of_the_valence_band_top_percent": {"Ti 3d": 76, "O 2p": 18, "Nd 5d": 4, "the rest": 2}, "shares_within_0.3_eV_of_the_conduction_band_bottom_percent": {"Ti 3d": 86, "O 2p": 6, "Nd 5d": 6, "the rest": 1}, "shares_of_the_highest_filled_state_percent": {"Ti 3d": 79, "O 2p": 14, "Nd 5d": 5, "the rest": 2}, "shares_of_the_lowest_empty_state_percent": {"Ti 3d": 94, "O 2p": 3, "Nd 5d": 2, "the rest": 1}, "other_spins_edge_below_the_valence_band_top_eV": 3.21, "other_spins_edge_above_the_conduction_band_bottom_eV": 0.5, "top_and_bottom_have_opposite_spins": false}, "structure": {"cell": {"a": 5.772, "b": 7.78, "c": 5.498}, "sites": [["Nd", "4c", 0.0661, 0.25, 0.4818], ["Ti", "4a", 0, 0, 0], ["O", "4c", 0.4742, 0.25, 0.6012], ["O", "8d", 0.1971, 0.5486, 0.7007]], "relaxed_in": "r²SCAN+U (U = 1.4 eV on Ti)", "starting_structure": "a calculated one from the Materials Project"}, "ground_state": {"method": "r²SCAN+U", "program": "our DFT code", "energy_above_hull_meV_per_atom": 0, "magnetic_order_without_4f_moments": "ferromagnetic"}, "notes_on_the_results": {"notes": ["The remaining notes are on the crystal's structure and ground state.", "The lowest calculated mixture of competing phases rests on the fitted energy of Ti, with which that metal's compounds are usually off by 0.1 eV for each of its atoms, and seldom by over 0.3. Alloys and other metal-rich compounds of Ti are left out in r²SCAN+U, and one of them might lower the mixture.", "The electrons with a U may settle in several states, and this is the lowest that a search found in this cell."]}, "run_times": {"this_property": ["Our DFT code, r²SCAN+U single point with density of states (20 atoms, 120 k-points, 700-point k-mesh for the density of states, spin-polarised): 59 s on 16 vCPUs (AMD EPYC)."]}}